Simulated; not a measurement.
{"formula": "Ba2Au6InGa", "space_group": "C2/m", "property": "Mössbauer parameters", "of": {"nucleus": "197Au"}, "method": {"name": "r²SCAN", "program": "dft", "known_error": "Those of linear gold(I) were 11 to 38% too small, and those of square-planar gold(III) up to 1.9 mm/s off, most of all where the measured one is near zero."}, "notes": ["Spin–orbit coupling is left out, which can move the gradients at and beside Au and In. In our tests it moved some heavy elements' by next to nothing, and Bi's in Bi₂Se₃ by over half.", "The line was fitted to shifts from −1.47 to +2.45 mm/s, so one outside that range may be further off."], "structure": {"cell": {"a": 12.501, "b": 6.362, "c": 8.383, "beta": 128.75}, "sites": [["Ba", "4i", 0.2515, 0, 0.8068], ["Au", "4i", 0.2526, 0, 0.3742], ["Au", "8j", 0.0311, 0.254, 0.29], ["In", "2a", 0, 0, 0], ["Ga", "2d", 0, 0.5, 0.5]], "relaxed_in": "r²SCAN", "starting_structure": "a calculated one from the Alexandria database"}, "values": {"sites": {"Au1": {"isomer_shift_mm_per_s": null, "quadrupole_splitting_mm_per_s": -2.02, "Vzz_1e21_V_per_m2": -18.7, "asymmetry": 0.33, "Vzz_axis": "at 23° to its shortest bond (to Ga)"}, "Au2": {"isomer_shift_mm_per_s": null, "quadrupole_splitting_mm_per_s": -2.1, "Vzz_1e21_V_per_m2": -18.9, "asymmetry": 0.55, "Vzz_axis": "along its bonds to Ga and In"}}}, "ground_state": {"method": "r²SCAN", "program": "dft", "energy_above_hull_meV_per_atom": 67, "magnetic_order": "none"}, "notes_on_the_results": {"notes": ["The parameters are for atoms at rest. Velocities are for the γ ray of 77.3 keV. The splitting has the sign of eQVzz, for the ground level's tabulated quadrupole moment Q of +547 mb (Stone, IAEA, INDC(NDS)-0833, 2021). A site's number counts its element's sites in the structure's order.", "At Au1 the isomer shift comes out as +3.92 mm/s.", "At Au2 the isomer shift comes out as +4.19 mm/s.", "By Löwdin's projections in the DFT code, Au1's d orbitals hold 9.71 electrons, and dxy + dx²−y² − (dxz + dyz)/2 − dz² is +0.07, with z along the axis of Vzz; Au2's d orbitals hold 9.71 electrons, and dxy + dx²−y² − (dxz + dyz)/2 − dz² is +0.08, with z along the axis of Vzz. These counts move charge from anions to cations, so they compare only between sites with like neighbours, and to about 0.03 electron. A positive imbalance makes Vzz more positive, but uneven p orbitals, which aren't counted, often outweigh it.", "The isomer shift is against a source in Pt, from the density at the nucleus by a straight line that is fitted to the measured shifts of 12 sites. It misses those by nearly a fifth of their range, so the shift isn't given as a value."]}, "run_times": {"this_property": ["r²SCAN single point with electric field gradients (10 atoms, 1,568 k-points): 30 s on 16 vCPUs (AMD EPYC).", "r²SCAN single point with electric field gradients on a coarser k-mesh as a check (10 atoms, 768 k-points): 80 s on 4 vCPUs (Intel Xeon).", "r²SCAN single point (10 atoms, 360 k-points): 20 s on 16 vCPUs (AMD EPYC).", "Together these used 19 vCPU-minutes."]}}